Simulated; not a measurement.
{"formula": "ZnMoO4", "space_group": "P-1", "property": "the electronic and static permittivities, Born charges and optical vibrations at Γ", "method": {"name": "the dielectric response, starting from the crystal as relaxed in PBE", "program": "our DFT code", "run_in": "PBE", "as_run": ["Our DFT code calculated the response to a field and the vibrations at Γ by perturbation theory in PBE, for the relaxed crystal."], "by_quantity": ["birefringence: PBE, of the electrons alone, at long wavelengths; in size", "refractive index: PBE, of the electrons alone, at long wavelengths"], "in_general": "Perturbation theory gives the electronic permittivity and, except in most magnets, the Born charges. Where it can't take the ground state's functional, another stands in. Harmonic vibrations give the ions' part. Against measurements, r²SCAN's electronic permittivity was typically 5% off (HSE06's 2%), at worst 31% high or 66% low, and the top frequency 3%. Across 120 crystals, r²SCAN's static permittivity was typically 4% off below 20, and 21% above. Our DFT code gives the electrons' response and force constants. A repeat uses VASP. Our own scripts take slopes where runs give only forces or Berry phases, impose symmetry and sum rules, find the modes, and apply Gonze and Lee's formulas."}, "notes": ["Our DFT code calculated the response to a field and the vibrations at Γ by perturbation theory in PBE, for the relaxed crystal."], "values": {"electronic_permittivity": 3.61, "static_permittivity": 9.2, "refractive_index": 1.901, "birefringence": 0.089, "lowest_optical_vibration_at_Γ_in_cm⁻¹": 46, "highest_vibration_at_Γ_without_the_longitudinal_shift_in_cm⁻¹": 963, "highest_vibration_at_Γ_with_the_longitudinal_shift_in_cm⁻¹": 972}, "structure": {"cell": {"a": 7.065, "b": 8.497, "c": 10.004, "alpha": 99.02, "beta": 106.27, "gamma": 102.16}, "sites": [["Zn", "2i", 0.032, 0.1222, 0.2837], ["Zn", "2i", 0.2503, 0.6909, 0.9108], ["Zn", "2i", 0.4636, 0.2807, 0.5269], ["Mo", "2i", 0.0162, 0.2798, 0.6274], ["Mo", "2i", 0.3004, 0.4045, 0.1578], ["Mo", "2i", 0.4993, 0.0241, 0.2434], ["O", "2i", 0.0232, 0.115, 0.7169], ["O", "2i", 0.0535, 0.2708, 0.1454], ["O", "2i", 0.1398, 0.2569, 0.4905], ["O", "2i", 0.1372, 0.47, 0.7516], ["O", "2i", 0.2409, 0.7294, 0.4588], ["O", "2i", 0.2498, 0.556, 0.0638], ["O", "2i", 0.2638, 0.8579, 0.7691], ["O", "2i", 0.341, 0.9059, 0.0758], ["O", "2i", 0.3577, 0.1497, 0.3212], ["O", "2i", 0.4468, 0.2948, 0.0829], ["O", "2i", 0.4432, 0.5024, 0.3404], ["O", "2i", 0.439, 0.1122, 0.6482]], "relaxed_in": "PBE", "starting_structure": "a measured one from the Crystallography Open Database"}, "notes_on_the_results": {"notes": ["Electronic permittivity ε∞, with the ions held: principal values of 3.44, 3.62 and 3.78, with a mean of 3.61. Well below the gap and above the vibrations, the mean gives a refractive index of 1.901, and the birefringence is 0.089.", "Born charges in e, as means over directions, with their range over an element's sites: Zn +2.65 to +3.18, Mo +3.56 to +4.02, O −2.03 to −1.42.", "Static permittivity, with the ions free and the cell held: principal values of 7.99, 8.55 and 11.1, with a mean of 9.20. Of the 5.59 that the ions add to the mean, 0.97 comes from the vibration at 129 cm⁻¹ (kinetic energy 51% Zn, 34% O and 15% Mo), 0.61 from that at 150 cm⁻¹ (46% O, 42% Zn and 11% Mo) and 0.46 from that at 151 cm⁻¹ (62% O, 25% Zn and 13% Mo). The lowest vibration that adds 0.1 or more is at 61 cm⁻¹ (45% Mo, 41% O and 14% Zn), and adds 0.12. The polar vibrations' mean frequency, weighted by what each adds and taken over inverse squares, is 156 cm⁻¹.", "Optical vibrations at Γ, without the longitudinal shift, run from 46 to 963 cm⁻¹, and number 105. The lowest one's kinetic energy is 44% Mo, 32% O and 24% Zn, and the highest one's 89% O and 10% Mo. With the field that a long polar wave brings, the highest frequency in any direction is 972 cm⁻¹."]}, "run_times": {"this_calculation": ["Our DFT code, PBE DFPT Γ-point phonons, permittivity and Born charges with their ground state (36 atoms, 24 k-points): 29 min on 16 vCPUs (AMD EPYC)."]}}